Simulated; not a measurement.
{"formula": "Pd3In2Se2", "space_group": "R-3m", "property": "relaxed structure and formation energy", "method": {"name": "r²SCAN", "program": "dft", "known_error": "On compounds other than oxides and halides in our tests, it missed measured formation enthalpies by 0.06 eV per atom and volumes by 1.6% on average. Its competing phases and elements may have used any of our builds. Put on one zero, their energies agreed within 0.13 meV per atom in nine of ten, but about one magnetic run in fifty ended in another state."}, "notes": ["A learned potential took the relaxation's first steps, and DFT finished it. No distortion of lower symmetry was looked for, except any that an order of spins or orbitals brings, so the crystal may be unstable against one.", "The hull is built from a list of measured and predicted phases of these elements, in the same method. Most of those were relaxed by a learned potential and then loosely by DFT, which in a few left the potential's cell as it was.", "In our tests the cohesive energies of 22 transition metals missed by 0.4 eV per atom on average, and a compound carries its elements' errors in proportion.", "The states at the Fermi level are averaged over about 0.1 eV.", "A label such as In1 counts that element's sites, in the structure's order.", "Our list of phases has no other structure of this formula, so none was compared."], "structure": {"cell": {"a": 5.779, "c": 14.405}, "sites": [["Pd", "9d", 0.5, 0, 0.5], ["In", "3a", 0, 0, 0], ["In", "3b", 0, 0, 0.5], ["Se", "6c", 0, 0, 0.2916]], "relaxed_in": "r²SCAN", "before_relaxation": {"source": "a guess, made by putting other elements into another crystal's structure, and relaxing or resizing it with learned potentials", "space_group": "R-3m", "cell": {"a": 5.762, "c": 14.424}, "sites": [["Pd", "9d", 0.5, 0, 0.5], ["In", "3a", 0, 0, 0], ["In", "3b", 0, 0, 0.5], ["Se", "6c", 0, 0, 0.2923]]}}, "values": {"formation_energy_eV_per_atom": -0.5, "energy_above_hull_meV_per_atom": 69, "cohesive_energy_eV_per_atom": 3.66, "band_gap_eV": 0.0, "states_at_fermi_level_per_eV_per_atom": 0.41, "unenhanced_sommerfeld_coefficient_mJ_per_K2_per_mol_of_atoms": 0.98, "density_g_per_cm3": 8.45, "volume_Å3_per_atom": 19.84, "magnetic_order": "none", "dimensions_of_bonding": 3, "is_polar": false, "nearest_neighbours_Å": {"Pd–Se": 2.45, "Pd–In": 2.89}, "neighbours": {"Pd": "2 Se at 2.45 Å (180° apart), 4 Pd at 2.89 Å and 4 In (2 at 2.89 and 2 at 2.92 Å)", "In1": "6 Pd at 2.92 Å and 6 Se at 3.39 Å", "In2": "6 Pd at 2.89 Å and 2 Se at 3.00 Å", "Se": "3 Pd at 2.45 Å and 4 In (1 at 3.00 and 3 at 3.39 Å) [distorted SePd₃ trigonal pyramid]"}, "lowest_mixture_of_other_formulas": [{"formula": "Pd2In", "space_group": "Pnma", "share_of_atoms": 0.49, "formation_energy_eV_per_atom": -0.566, "structure_is_from": "the Materials Project"}, {"formula": "In2Se3", "space_group": "P6_1", "share_of_atoms": 0.306, "formation_energy_eV_per_atom": -0.692, "structure_is_from": "the Materials Project"}, {"formula": "PdSe", "space_group": "P4_2/m", "share_of_atoms": 0.204, "formation_energy_eV_per_atom": -0.389, "structure_is_from": "the Materials Project"}], "energy_above_that_mixture_meV_per_atom": 69}, "notes_on_the_results": {"notes": ["Through its 6 Se, In1 shares edges with 6 In, and corners with 6 In (In–Se–In 80°). Through its 2 Se, In2 shares corners with 6 In (In–Se–In 80°). That count leaves out Pd.", "The formation energy is relative to fcc Pd (ferromagnetic in r²SCAN, unlike the real metal; the moments lower that metal by about 10 meV per Pd atom), tetragonal In and trigonal Se.", "The relaxed crystal is itself among the listed phases, one built by analogy with a form of Pd₃Tl₂Se₂.", "No lower state came from starting with parallel spins."]}, "run_times": {"relaxation_and_ground_state": ["The learned potential PET-MAD, first guess at the structure, which DFT may not use (7 atoms): 13 s on 4 vCPUs (Intel Xeon).", "r²SCAN single point, 5 runs (7 atoms): from 8 s (4×4×4 k-mesh, spin-polarised) to 15 s (9×9×9 k-mesh) on 4 vCPUs (AMD EPYC), summing to 51 s.", "r²SCAN relaxation (7 atoms, 7×7×7 k-mesh, 5 steps): 19 s on 4 vCPUs (AMD EPYC).", "r²SCAN single point with band energies (7 atoms, 7×7×7 k-mesh, bands at 189 k-points): 18 s on 4 vCPUs (AMD EPYC).", "Together these used 6.7 vCPU-minutes."]}}